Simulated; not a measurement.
{"formula": "GaHf5S8", "space_group": "C2/m", "property": "relaxed structure and formation energy", "method": {"name": "r²SCAN", "program": "dft", "known_error": "On compounds other than oxides and halides in our tests, it missed measured formation enthalpies by 0.06 eV per atom and volumes by 1.6% on average. Its competing phases and elements may have used any of our builds. Put on one zero, their energies agreed within 0.13 meV per atom in nine of ten, but about one magnetic run in fifty ended in another state."}, "notes": ["A learned potential took the relaxation's first steps, and DFT finished it. No distortion of lower symmetry was looked for, except any that an order of spins or orbitals brings, so the crystal may be unstable against one.", "The values with spin–orbit coupling rest on a further run, with no atom moved. All the others leave it out.", "The hull is built from a list of measured and predicted phases of these elements, in the same method. Most of those were relaxed by a learned potential and then loosely by DFT, which in a few left the potential's cell as it was.", "In our tests the cohesive energies of 22 transition metals missed by 0.4 eV per atom on average, and a compound carries its elements' errors in proportion.", "The states at the Fermi level are averaged over about 0.1 eV.", "A label such as Hf1 counts that element's sites, in the structure's order.", "Our list of phases has no other structure of this formula, so none was compared."], "structure": {"cell": {"a": 18.382, "b": 3.553, "c": 9.396, "beta": 104.16}, "sites": [["Ga", "2a", 0, 0, 0], ["Hf", "2d", 0, 0.5, 0.5], ["Hf", "4i", 0.1672, 0, 0.4924], ["Hf", "4i", 0.2061, 0, 0.8502], ["S", "4i", 0.0763, 0, 0.6642], ["S", "4i", 0.2585, 0, 0.3258], ["S", "4i", 0.3398, 0, 0.0016], ["S", "4i", 0.4106, 0, 0.6691]], "relaxed_in": "r²SCAN", "before_relaxation": {"source": "a guess, made by putting other elements into a known structure and scaling its cell", "space_group": "C2/m", "cell": {"a": 18.404, "b": 3.567, "c": 9.245, "beta": 104.54}, "sites": [["Ga", "2a", 0, 0, 0], ["Hf", "2d", 0, 0.5, 0.5], ["Hf", "4i", 0.1636, 0, 0.4921], ["Hf", "4i", 0.207, 0, 0.8508], ["S", "4i", 0.0759, 0, 0.6629], ["S", "4i", 0.2583, 0, 0.3314], ["S", "4i", 0.338, 0, 0.0039], ["S", "4i", 0.4117, 0, 0.6709]]}}, "values": {"formation_energy_eV_per_atom": -1.533, "energy_above_hull_meV_per_atom": 121, "cohesive_energy_eV_per_atom": 5.7, "band_gap_eV": 0.0, "states_at_fermi_level_per_eV_per_atom": 0.52, "unenhanced_sommerfeld_coefficient_mJ_per_K2_per_mol_of_atoms": 1.24, "density_g_per_cm3": 6.8, "volume_Å3_per_atom": 21.25, "magnetic_order": "none", "formation_energy_with_spin_orbit_eV_per_atom": -1.53, "band_gap_with_spin_orbit_eV": 0.0, "states_at_fermi_level_with_spin_orbit_per_eV_per_atom": 0.52, "dimensions_of_bonding": 3, "is_polar": false, "nearest_neighbours_Å": {"Hf–S": 2.52, "Ga–S": 3.44}, "neighbours": {"Ga": "10 S (4 at 3.44, 4 at 3.61 and 2 at 3.75 Å) and 2 Ga at 3.55 Å", "Hf1": "6 S (4 at 2.54 and 2 at 2.55 Å) [HfS₆ octahedron]", "Hf2": "6 S at 2.54 to 2.61 Å and 1 Hf at 3.26 Å [HfS₆ octahedron, angles 85 to 95°]", "Hf3": "6 S at 2.52 to 2.62 Å and 3 Hf (1 at 3.26 and 2 at 3.38 Å) [HfS₆ octahedron, angles 84 to 96°]", "S1": "4 Hf (2 at 2.54 and 2 at 2.59 Å) and 1 Ga at 3.75 Å", "S2": "5 Hf (1 at 2.56, 2 at 2.61 and 2 at 2.62 Å)", "S3 and S4": "3 Hf at 2.52 to 2.55 Å and 2 Ga at 3.44 to 3.61 Å"}, "lowest_mixture_of_other_formulas": [{"formula": "Hf5S8", "space_group": "R-3m", "share_of_atoms": 0.619, "formation_energy_eV_per_atom": -1.776, "structure_is_by_analogy": true}, {"formula": "HfS2", "space_group": "P-3m1", "share_of_atoms": 0.286, "formation_energy_eV_per_atom": -1.804, "structure_is_from": "the Materials Project"}, {"formula": "HfGa3", "space_group": "I4/mmm", "share_of_atoms": 0.095, "formation_energy_eV_per_atom": -0.412, "structure_is_from": "the Materials Project"}], "energy_above_that_mixture_meV_per_atom": 121}, "notes_on_the_results": {"notes": ["Through its 10 S, Ga shares faces with 2 Ga and 2 Hf, edges with 6 Hf, and corners with 14 Hf. Through its 6 S, Hf1 shares edges with 4 Ga and 6 Hf, and corners with 4 Hf (Hf–S–Hf 134°). Through its 6 S, Hf2 shares a face with 1 Hf, edges with 1 Ga and 6 Hf, and corners with 3 Ga and 4 Hf (Hf–S–Hf 134 to 135°). Through its 6 S, Hf3 shares faces with 1 Ga and 1 Hf, edges with 4 Hf, and corners with 4 Ga and 6 Hf (Hf–S–Hf 134 to 135°).", "The formation energy is relative to α-Ga, hcp Hf and orthorhombic S₈.", "No lower state came from starting with parallel or opposed spins."]}, "run_times": {"relaxation_and_ground_state": ["The learned potential PET-MAD, first guess at the structure, which DFT may not use (14 atoms): 13 s on 4 vCPUs (Intel Xeon).", "r²SCAN single point, 3 runs (14 atoms): from 10 s (120 k-points, light settings) to 14 s (40 k-points, spin-polarised) on 4 vCPUs (AMD EPYC), summing to 37 s.", "r²SCAN single point, 8 runs (spin-polarised, light settings): from 7 s to 76 s (both of those: 14 atoms, 120 k-points) on 16 vCPUs, summing to 3.4 min.", "r²SCAN relaxation, 2 runs (14 atoms): 13 s (144 k-points, 7 steps) and 17 s (360 k-points, 4 steps) on 16 vCPUs (AMD EPYC).", "r²SCAN single point with band energies (14 atoms, 192 k-points, bands at 231 k-points): 34 s on 16 vCPUs (Intel Xeon).", "r²SCAN single point with density of states (14 atoms, 60 k-points, 480-point k-mesh for the density of states): 10 s on 16 vCPUs (AMD EPYC).", "r²SCAN+SOC single point with density of states (14 atoms, 60 k-points, 480-point k-mesh for the density of states): 65 s on 16 vCPUs (Intel Xeon).", "Together these used 95 vCPU-minutes."]}}